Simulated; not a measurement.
{"step": "SiHF3* → SiHF2* + F*", "face": "C54-TiSi₂(111)", "about": "Part of a network of reactions for the thermal atomic layer deposition of TiSi2 on itself. The slab was cut from the crystal at rev-vdW-DF2's lattice (a = 4.805, b = 8.267, c = 8.541 Å), and is 6.9 Å thick, with its lowest 42% of atoms held and Si outermost. In rev-vdW-DF2 it had the lowest surface energy of 26 endings of 9 low-index faces that aren't polar, each in its smallest cell, at chemical potentials midway between those of the film's equilibria with its two neighbouring solids. In rev-vdW-DF2's tests of this slab with Cl, CO and an adatom, a finer k-mesh than the energies' moved an energy of adsorption by up to 0.01 eV (1.1%), a wider cell (where the site was the same) by 0.006 eV (0.5%), and more held layers by 0.04 eV (3.5%), where the percentages are of those energies' mean size. The film is taken to be this form of the crystal, though it may grow in another, or be amorphous.", "method": "Plane-wave PAW DFT in our DFT code. rev-vdW-DF2 made the structures and vibrations, from starts that learned potentials proposed, and r²SCAN+rVV10, optB88-vdW and RPBE are single points on those structures. optB88-vdW is close kin to rev-vdW-DF2, so their agreement shows little, and RPBE has no dispersion, so it binds large fragments too weakly. A star marks what is adsorbed. Each fragment is alone in its cell on a clean face, where a film that grows is crowded and rough. Energies are electronic, with no zero-point energy unless they say so. The slab is Ti24Si48, with its lowest 30 atoms held, in a cell of 1.36 nm² by 25 Å, with a dipole correction. Its k-mesh is 2×2 shifted for structures and 3×3 for energies, which are extrapolated from a Gaussian smearing of 0.2 eV. Each energy had a search for lower electronic states. rev-vdW-DF2's also tested for a magnet, and the other methods have spin only where it found one. Wavenumbers are with the slab held still, so by the reduced mass the stretch of a bond to one of its atoms is too low, by up to about half where that atom is much the lighter. Reactants and products are each at their lowest found, and apart, from runs that aren't among those timed here. For a metal complex that any cycle doses, a whole silane, H2, O2, O3 and N2O, that is only among the forms in which it lands from the gas. Free molecules and solids were relaxed in rev-vdW-DF2 too, in cells and meshes of their own, and each method has one cutoff for them and the slab. Atoms count as bonded within 1.22 times the sum of their covalent radii plus 0.1 Å, and hollows of different stacking aren't told apart.", "search": "The learned potential PET-MAD began 18 scans and 40 guesses with the bonds half made, and refined the lowest, which it also tried at 24 other places. Another learned potential climbed from 32 copies of the lowest tops. DFT tried 3 of the lowest paths, and a lower one may exist. Moves between sites and conformers are taken to be faster than the step. One calculator jumped between all these structures, which is the likely cause of any warning on its trajectory's energy.", "known_errors": ["Against 15 barriers of small molecules on Ru, Rh, Ir and NiAl, derived from measurements (three are those of functionals that match molecular beams, one of them RPBE), the mean absolute error was 0.41 eV (46% of the mean size) in rev-vdW-DF2, 0.50 (55%) in r²SCAN+rVV10, 0.35 (39%) in optB88-vdW and 0.16 (18%) in RPBE. On average rev-vdW-DF2 put the 7 from the gas 0.56 eV (77%) too low, the 5 splittings on the surface 0.29 eV (31%) too low and the 3 recombinations 0.28 eV (22%) too high. In rev-vdW-DF2, 29 differences between them of over 0.2 eV (0.87 on average) were 58% off, and 86% had the right sign. So rev-vdW-DF2 missed our pass mark (0.2 eV and 25%, with differences under 50% off and 85% right in sign). RPBE met it. Trends between faces are barely tested. No measured case had a halogen, a precursor or a large ligand, or was on Mo or a silicide.", "A random 162 steps were searched again on PET-MAD alone, about three times as hard and from another seed. In rev-vdW-DF2 its top was over 0.1 eV lower (about 14% of a typical barrier) in 24, and that much higher in 11. Only 10 of the lower ones were converged saddles that lead to the products, and those were at most 0.5 eV lower.", "As a test of the program alone, VASP made r²SCAN+rVV10 single points on the same structures for 1099 steps of smaller fragments without spin. Its barriers differed from our DFT code's by a mean 0.004 eV (0.6% of their mean size), and by at most 0.03."], "outcome": "The top is a saddle that was converged on DFT's forces, with a negative curvature along its mode. DFT relaxations from its two sides gave the structures before and after it. Those could stop at 0.05 eV/Å, so either may be a shelf and no true minimum.", "reaction_energy_eV": {"rev-vdW-DF2": 0.08, "r²SCAN+rVV10": 0.15, "optB88-vdW": 0.11, "RPBE": 0.27, "range": "0.19 eV, 125% of their mean size (0.07 eV without RPBE)", "signs": "agree"}, "in_rev-vdW-DF2": {"apart": {"SiHF3*": "no bond to the slab", "F*": "F to 1 Si", "SiHF2*": "Si to 2 Si and 1 Ti"}, "along_the_path": {"before": {"eV_against_the_top_on_the_structures_mesh": -1.11, "parting_F1–Si2_Å": 1.59, "bonded": "no bond to the slab"}, "top": {"eV_against_the_top_on_the_structures_mesh": 0.0, "parting_F1–Si2_Å": 1.73, "bonded": "Si to 1 Si"}, "after": {"parting_F1–Si2_Å": 3.12, "bonded": "F to 1 Si; Si to 2 Si and 1 Ti"}}, "at_the_top": {"bonds_to_the_slab_Å": {"Si2–Si(s)": [2.73]}, "own_bonds_Å": {"F1–Si2": 1.73, "Si2–H3": 1.48, "Si2–F4": 1.66, "Si2–F5": 1.62}, "bader_charge_e": -0.46, "bader_charges_e": {"F1": -0.88, "Si2": 2.79, "H3": -0.63, "F4": -0.87, "F5": -0.86}, "work_function_eV": {"clean": 4.68, "with_it": 5.2}, "largest_move_of_a_slab_atom_Å": 0.19, "wavenumbers_cm-1": "113i 40 41 56 78 140 218 340 358 488 688 730 813 987 2182"}}, "notes": ["SiHF3* is taken as it lands from the gas, with no full bond from its Si to the slab. A form with one may be much lower, and may be the one in which it lands on another face."], "doubts": ["Some of these results are doubtful; see the notes after them."], "notes_on_the_results": {"doubts": ["SiHF3* has a pose 0.15 eV lower in rev-vdW-DF2 that counts as broken, though its Si–H distance is only 2.03 Å, so its energy depends on where a bond is taken to end."]}, "run_times": ["a search for a fragment's poses with the learned potential PET-MAD (77 atoms): 489 s on 16 vCPUs (AMD EPYC).", "a search for a step's saddles with the learned potential PET-MAD (77 atoms): 993 s on 16 vCPUs (AMD EPYC).", "rev-vdW-DF2 search for a saddle and its ends in our DFT code, with the learned potential PET-MAD choosing the steps, 2 runs (77 atoms): 764 to 1,169 s each on 16 vCPUs (AMD EPYC, Intel Xeon).", "rev-vdW-DF2 relaxation of a slab in our DFT code (72 atoms): 25 s on 16 vCPUs (AMD EPYC).", "rev-vdW-DF2 single point on a slab in our DFT code, with a search for lower electronic states, 3 runs (72 to 77 atoms): 14 to 301 s each on 16 vCPUs (AMD EPYC).", "r²SCAN+rVV10 single point on a slab in our DFT code, with a search for lower electronic states, 2 runs (72 to 77 atoms): 85 to 182 s each on 16 vCPUs (AMD EPYC).", "optB88-vdW single point on a slab in our DFT code, with a search for lower electronic states, 2 runs (72 to 77 atoms): 27 to 51 s each on 16 vCPUs (AMD EPYC).", "RPBE single point on a slab in our DFT code, with a search for lower electronic states, 2 runs (72 to 77 atoms): 19 to 42 s each on 16 vCPUs (AMD EPYC).", "searches for saddles and their ends with a learned potential, and not DFT (77 atoms): 24 s on one shared H100.", "rev-vdW-DF2 force constants of an adsorbate by finite differences in our DFT code (77 atoms): 426 s on 16 vCPUs (AMD EPYC)."]}